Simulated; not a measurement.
{"formula": "K2MgSnS4", "space_group": "I-4", "property": "effective masses", "method": {"name": "r²SCAN+rVV10 without spin–orbit coupling or phonons, as the bare bands' conductivity masses, averaged over each edge's carriers at 300 K", "program": "The DFT code and BoltzTraP2 26.3.1", "known_error": "In our tests against HSE06 with spin–orbit coupling, r²SCAN's mean masses were 8% off for the electrons of 12 semiconductors and 13% off for the holes of nine, which were mostly too light."}, "notes": ["A carrier's mass is the harmonic mean over directions.", "The distance to the next band is the least at one k-point, among the states within 0.1 eV of the edge.", "The remaining notes are on the crystal's structure and ground state.", "The gap in r²SCAN+rVV10 is typically 20 to 30% too narrow, by our tests."], "values": {"electron_mass_mₑ": 0.47, "electron_masses_by_direction_mₑ": {"in the ab plane": 0.46, "along c": 0.49}, "electron_density_of_states_mass_mₑ": 0.45, "effective_density_of_conduction_states_at_300_K_per_cm3": 7.5e+18, "conduction_bottom_at": "Γ", "distance_to_the_next_conduction_band_eV": 1.74, "hole_mass_mₑ": 1.2, "hole_masses_by_direction_mₑ": {"in the ab plane": 1.8, "along c": 0.76}, "hole_density_of_states_mass_mₑ": 1.2, "effective_density_of_valence_states_at_300_K_per_cm3": 3.4e+19, "valence_top_at": "Γ", "distance_to_the_next_valence_band_eV": 0.32}, "structure": {"cell": {"a": 7.193, "c": 8.438}, "sites": [["K", "2a", 0, 0, 0], ["K", "2c", 0, 0.5, 0.25], ["Mg", "2b", 0, 0, 0.5], ["Sn", "2d", 0, 0.5, 0.75], ["S", "8g", 0.1684, 0.2648, 0.6082]], "relaxed_in": "r²SCAN+rVV10", "starting_structure": "a calculated one, made by putting other elements into a structure from the Materials Project or the Crystallography Open Database and relaxing it with the learned potential PET-OMat"}, "ground_state": {"method": "r²SCAN+rVV10", "program": "dft", "energy_above_hull_meV_per_atom": 15, "magnetic_order": "none"}, "run_times": {"this_property": ["r²SCAN+rVV10 single point with band energies, 2 runs (8 atoms, 4×4×4 k-mesh): 12 s (bands at 7 k-points) and 17 s (bands at 42 k-points) on 4 vCPUs (Intel Xeon).", "r²SCAN+rVV10 single point with band energies, 4 runs (8 atoms, 4×4×4 k-mesh): from 8 s (bands at 125 k-points) to 30 s (bands at 320 k-points) on 16 vCPUs (Intel Xeon), summing to 65 s.", "BoltzTraP2, band interpolation and Boltzmann transport (8 atoms, 4 bands, 317 irreducible k-points): 11 s on 4 vCPUs (Intel Xeon).", "Together these used 20 vCPU-minutes."]}}